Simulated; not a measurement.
{"formula": "Ca2UPuN4", "space_group": "P2/m", "property": "Bader charges", "method": {"name": "r²SCAN, with Bader's analysis of the density", "program": "our DFT code", "known_error": "In our tests on over 100 crystals, our DFT code's and VASP's mean charges of an element differed by 0.01 e in the median, and by about 0.3 e at most, in perchlorates, where our DFT code's match a calculation with all the electrons."}, "notes": ["A Bader charge is not an oxidation state: in a salt it's usually smaller, and in an alloy it also counts how the atoms share the space.", "Our own script averages the atoms' charges, and gives any maximum of the density on a bond between two like atoms of a non-metal or metalloid to those atoms.", "Electrons between the atoms, as in an electride, count as an atom's unless the density has a maximum there.", "The values leave out spin–orbit coupling.", "The remaining notes are on the crystal's structure and ground state.", "A partly filled 5f shell has several states in r²SCAN, and a calculation can end in one that is up to 0.1 eV per atom above the lowest, with another gap and another ranking of the magnetic orders. In our tests, r²SCAN's volumes for metals with moments on uranium, plutonium or americium ran from 6% too small to 15% too large. In our tests against measurement, r²SCAN bound U₂N₃ too strongly, by 0.12 to 0.15 eV per atom, though it had UN's formation energy right.", "The ground state's moments on uranium and plutonium are the spins alone, without the orbital moments that spin–orbit coupling brings. The real moments on uranium and plutonium, and their order, may be quite different, and in many such metals they vanish.", "r²SCAN can give a metal moments that are too large, or that the real one lacks, and can choose the wrong order."], "caution": "The crystal's structure or ground state is in some doubt; see the notes after the results.", "values": {"mean_charges_e": {"Ca": 1.44, "U": 2.26, "Pu": 1.83, "N": -1.75}, "mean_basin_volumes_Å3": {"Ca": 12.5, "U": 16.6, "Pu": 17.9, "N": 15.6}}, "structure": {"cell": {"a": 6.011, "b": 3.525, "c": 6.09, "beta": 109.23}, "sites": [["Ca", "1a", 0, 0, 0], ["Ca", "1f", 0, 0.5, 0.5], ["U", "1e", 0.5, 0.5, 0], ["Pu", "1g", 0.5, 0, 0.5], ["N", "2m", 0.2821, 0, 0.7712], ["N", "2n", 0.2825, 0.5, 0.2389]], "relaxed_in": "r²SCAN", "starting_structure": "a calculated one from the Alexandria database"}, "ground_state": {"method": "r²SCAN", "program": "our DFT code", "energy_above_hull_meV_per_atom": 29, "magnetic_order": "ferromagnetic", "kind_of_order_is_decided_in_this_method": false}, "notes_on_the_results": {"notes": ["The remaining notes are on the crystal's structure and ground state.", "The magnetic order is undecided, since the states that were compared may fill their orbitals differently.", "DFT can miss strong correlation in the 5f bands of uranium and plutonium, so the real states at the Fermi level may be quite different.", "The ground state's bands, in r²SCAN, touch or overlap only slightly, and that functional can close a real gap.", "Spin–orbit coupling takes the ground state's density of states at the Fermi level from 0.19 to 0.35 per eV per atom."]}, "run_times": {"this_property": ["Our DFT code, r²SCAN single point with Bader charges (8 atoms, 686 k-points, spin-polarised): 2.2 min on 16 vCPUs (Intel Xeon)."]}}